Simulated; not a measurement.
{"formula": "Sc2Hf4Sn3N3", "space_group": "C2/c", "property": "relaxed structure and formation energy", "method": {"name": "r²SCAN", "program": "dft", "known_error": "On compounds other than oxides and halides in our tests, it missed measured formation enthalpies by 0.06 eV per atom and volumes by 1.6% on average. Its competing phases and elements may have used any of our builds. Put on one zero, their energies agreed within 0.13 meV per atom in nine of ten, but about one magnetic run in fifty ended in another state."}, "notes": ["A learned potential took the relaxation's first steps, and DFT finished it. No distortion of lower symmetry was looked for, except any that an order of spins or orbitals brings, so the crystal may be unstable against one.", "The values with spin–orbit coupling rest on a further run, with no atom moved. All the others leave it out.", "The hull is built from a list of measured and predicted phases of these elements, in the same method. Most of those were relaxed by a learned potential and then loosely by DFT, which in a few left the potential's cell as it was.", "In our tests the cohesive energies of 22 transition metals missed by 0.4 eV per atom on average, and a compound carries its elements' errors in proportion.", "The states at the Fermi level are averaged over about 0.1 eV.", "A label such as Hf1 counts that element's sites, in the structure's order.", "Our list of phases has no other structure of this formula, so none was compared."], "structure": {"cell": {"a": 9.822, "b": 5.675, "c": 14.737, "beta": 102.84}, "sites": [["Sc", "8f", 0.0529, 0.0815, 0.9141], ["Hf", "8f", 0.1113, 0.413, 0.0841], ["Hf", "8f", 0.2239, 0.4181, 0.4158], ["Sn", "4e", 0, 0.5815, 0.25], ["Sn", "8f", 0.1678, 0.0842, 0.2507], ["N", "4c", 0.25, 0.25, 0], ["N", "8f", 0.0843, 0.2528, 0.5]], "relaxed_in": "r²SCAN", "before_relaxation": {"source": "a calculated one from the Open Quantum Materials Database", "space_group": "C2/c", "cell": {"a": 9.83, "b": 5.677, "c": 14.804, "beta": 102.82}, "sites": [["Sc", "8f", 0.0529, 0.0818, 0.9141], ["Hf", "8f", 0.1113, 0.4129, 0.0839], ["Hf", "8f", 0.2238, 0.4181, 0.416], ["Sn", "4e", 0, 0.5812, 0.25], ["Sn", "8f", 0.1672, 0.0826, 0.2507], ["N", "4c", 0.25, 0.25, 0], ["N", "8f", 0.0845, 0.2533, 0.5]]}}, "values": {"formation_energy_eV_per_atom": -1.215, "energy_above_hull_meV_per_atom": 64, "cohesive_energy_eV_per_atom": 6.02, "band_gap_eV": 0.0, "states_at_fermi_level_per_eV_per_atom": 0.35, "unenhanced_sommerfeld_coefficient_mJ_per_K2_per_mol_of_atoms": 0.83, "density_g_per_cm3": 9.97, "volume_Å3_per_atom": 16.69, "magnetic_order": "none", "formation_energy_with_spin_orbit_eV_per_atom": -1.214, "band_gap_with_spin_orbit_eV": 0.0, "states_at_fermi_level_with_spin_orbit_per_eV_per_atom": 0.35, "dimensions_of_bonding": 3, "is_polar": false, "nearest_neighbours_Å": {"Hf–N": 2.23, "Sc–N": 2.26, "Sc–Sn": 3.02}, "neighbours": {"Sc": "3 N (2 at 2.26 and 1 at 2.28 Å), 3 Sn (1 at 3.02, 1 at 3.03 and 1 at 3.04 Å), 8 Hf at 3.08 to 3.30 Å and 1 Sc at 3.09 Å", "Hf1 and Hf2": "3 N at 2.23 to 2.25 Å, 3 Sn at 3.03 to 3.05 Å, 5 Hf at 3.08 to 3.29 Å and 4 Sc at 3.08 to 3.30 Å", "Sn1 and Sn2": "2 Sc at 3.02 to 3.04 Å, 4 Hf at 3.03 to 3.05 Å and 6 Sn at 3.27 to 3.29 Å [anticuboctahedron]", "N1 and N2": "4 Hf at 2.23 to 2.25 Å and 2 Sc at 2.26 to 2.28 Å [NHf₄Sc₂ octahedron, angles 86 to 94°]"}, "lowest_mixture_of_other_formulas": [{"formula": "Sc5Hf3N8", "space_group": "R-3m", "share_of_atoms": 0.5, "formation_energy_eV_per_atom": -2.153, "structure_is_from": "Alexandria"}, {"formula": "Hf5Sn4", "space_group": "P6_3/mcm", "share_of_atoms": 0.375, "formation_energy_eV_per_atom": -0.436, "structure_is_from": "the Materials Project"}, {"formula": "HfSn2", "space_group": "P6_222", "share_of_atoms": 0.094, "formation_energy_eV_per_atom": -0.264, "structure_is_from": "the Materials Project"}, {"formula": "ScSn2", "space_group": "I4_1/amd", "share_of_atoms": 0.031, "formation_energy_eV_per_atom": -0.473, "structure_is_from": "the Materials Project"}], "energy_above_that_mixture_meV_per_atom": 64}, "notes_on_the_results": {"notes": ["Through its 3 N, Sc shares edges with 1 Sc and 2 Hf, and corners with 1 Sc (Sc–N–Sc 180°) and 8 Hf. Through its 3 N, each Hf shares edges with 1 Sc and 2 Hf, and corners with 4 Sc and 5 Hf (Hf–N–Hf 93 to 180°). That count leaves out Sn.", "The formation energy is relative to hcp Sc (ferromagnetic in r²SCAN, unlike the real metal; the moments lower that metal by about 40 meV per Sc atom), hcp Hf, grey Sn and N₂ molecules.", "No lower state came from starting with parallel spins."]}, "run_times": {"relaxation_and_ground_state": ["The learned potential PET-MAD, first guess at the structure, which DFT may not use (24 atoms): 12 s on 4 vCPUs (AMD EPYC).", "r²SCAN single point (24 atoms, 24 k-points, spin-polarised): 56 s on 4 vCPUs (Intel Xeon).", "r²SCAN single point, 4 runs (24 atoms): from 12 s (72 k-points, light settings) to 33 s (243 k-points) on 16 vCPUs (Intel Xeon), summing to 93 s.", "r²SCAN relaxation, 2 runs (24 atoms): 42 s (96 k-points, 6 steps) and 2.1 min (243 k-points, 4 steps) on 16 vCPUs (Intel Xeon).", "r²SCAN single point with band energies (24 atoms, 120 k-points, bands at 164 k-points): 46 s on 16 vCPUs (Intel Xeon).", "r²SCAN single point with density of states (24 atoms, 50 k-points, 400-point k-mesh for the density of states): 31 s on 16 vCPUs (Intel Xeon).", "r²SCAN+SOC single point with density of states (24 atoms, 50 k-points, 400-point k-mesh for the density of states): 2.2 min on 16 vCPUs (Intel Xeon).", "Together these used 2.2 vCPU-hours."]}}